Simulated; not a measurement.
{"formula": "Ho", "space_group": "Fm-3m", "property": "Bader charges", "method": {"name": "r²SCAN, with Bader's analysis of the density", "program": "our DFT code", "known_error": "In our tests on ten compounds of lanthanides with 4f in the core, our DFT code's charge on the lanthanide was 0.03 to 0.08 e higher than VASP's, and no other element's differed by more."}, "notes": ["A Bader charge is not an oxidation state: in a salt it's usually smaller, and in an alloy it also counts how the atoms share the space.", "Our own script averages the atoms' charges, and gives any maximum of the density on a bond between two like atoms of a non-metal or metalloid to those atoms.", "Electrons between the atoms, as in an electride, count as an atom's unless the density has a maximum there.", "The remaining notes are on the crystal's structure and ground state.", "Ho is calculated as trivalent, with its 4f electrons held in the core, so their moment and levels are left out. Its PAW file is pslibrary's, regenerated with an added f projector that was set by agreement with VASP."], "structure": {"cell": {"a": 4.981}, "sites": [["Ho", "4a", 0, 0, 0]], "relaxed_in": "r²SCAN", "starting_structure": "a calculated one from the Materials Project"}, "values": {"mean_charges_e": {"Ho": 0.02}, "mean_basin_volumes_Å3": {"Ho": 30.7}, "electrons_outside_the_atoms_per_formula_unit": 0.02}, "ground_state": {"method": "r²SCAN", "program": "our DFT code", "energy_above_hull_meV_per_atom": 39, "magnetic_order_without_4f_moments": "none"}, "notes_on_the_results": {"notes": ["The density has maxima away from the nuclei, whose 0.02 electrons per formula unit belong to no atom.", "The remaining notes are on the crystal's structure and ground state.", "Another structure of this formula, a measured one (COD 9010994) in space group P6_3/mmc, lies 38 meV per atom below the crystal."]}, "run_times": {"this_property": ["Our DFT code, r²SCAN single point with Bader charges (1 atom, 19×19×19 k-mesh): 6 s on 4 vCPUs (AMD EPYC)."]}}